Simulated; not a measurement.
{"formula": "LaIn2Al", "space_group": "P4/mmm", "property": "electric field gradients and quadrupole couplings", "method": {"name": "r²SCAN", "program": "dft", "known_error": "In our tests on 74 crystals, 83 quadrupole couplings of various elements lay typically 10% from the measured ones, and within 25% four times in five, though small ones can be far off."}, "notes": ["The gradients are for atoms at rest. Vzz is the tensor's principal value of largest size. A coupling is the size of eQVzz/h, for the isotope's tabulated quadrupole moment Q (Stone, IAEA, INDC(NDS)-0833, 2021).", "Spin–orbit coupling is left out, which can move the gradients at and beside In. In our tests it moved some heavy elements' by next to nothing, and Bi's in Bi₂Se₃ by over half."], "caution": "Some of these results are doubtful; see the notes after them.", "values": {"sites": {"La": {"Vzz_1e21_V_per_m2": 1.31, "asymmetry": 0.0, "isotope": "139La", "quadrupole_coupling_size_MHz": 6.53, "highest_NQR_line_MHz": 1.4}, "In": {"Vzz_1e21_V_per_m2": 11.1, "asymmetry": 0.1, "isotope": "115In", "quadrupole_coupling_size_MHz": 208, "highest_NQR_line_MHz": 34.6}, "Al": {"Vzz_1e21_V_per_m2": 2.44, "asymmetry": 0.0, "Vzz_axis": "along c", "isotope": "27Al", "quadrupole_coupling_size_MHz": 8.66, "highest_NQR_line_MHz": 2.6}}}, "structure": {"cell": {"a": 4.639, "c": 4.727}, "sites": [["La", "1a", 0, 0, 0], ["In", "2e", 0, 0.5, 0.5], ["Al", "1c", 0.5, 0.5, 0]], "relaxed_in": "r²SCAN", "starting_structure": "a calculated one from the Alexandria database"}, "ground_state": {"method": "r²SCAN", "program": "dft", "energy_above_hull_meV_per_atom": 99, "magnetic_order": "none"}, "notes_on_the_results": {"notes": ["By Löwdin's projections, Al's p orbital along the axis of Vzz holds 0.53 electrons, and the two across it 0.68 each on average. These counts move charge from anions to cations, so they compare only between sites with like neighbours, and to about 0.03 electron. In our tests an imbalance of under 0.2 electron followed the gradient poorly.", "At La and In, a coarser mesh of k-points may change the gradient by up to a quarter, or by 0.04 × 10²¹ V/m² where it is small."]}, "run_times": {"this_property": ["r²SCAN single point with electric field gradients (4 atoms, 9,826 k-points): 12 s on 16 vCPUs (AMD EPYC).", "r²SCAN single point with electric field gradients (4 atoms, 3,920 k-points): 21 s on 4 vCPUs (Intel Xeon).", "r²SCAN single point (4 atoms, 1,960 k-points): 25 s on 4 vCPUs (Intel Xeon).", "Together these used 6.3 vCPU-minutes."]}}